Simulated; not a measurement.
{"formula": "PtSe2", "space_group": "P-3m1", "property": "the optical frequencies, with the atoms that move in each", "method": {"name": "lattice dynamics at Γ, starting from the crystal as relaxed in r²SCAN+D4", "program": "our DFT code", "run_in": "r²SCAN+D4", "as_run": ["Our DFT code calculated the vibrations at Γ from displacements in r²SCAN+D4, for the relaxed crystal."], "in_general": "The harmonic frequencies at the zone centre of the primitive cell are calculated in the ground state's own method and magnetic order, for a metal or an insulator. They leave out the longitudinal shift, anharmonicity and the rest of the zone, so they can't show that a crystal is stable. Against 15 or more crystals' measurements, r²SCAN's and HSE06's highest frequency was typically 2 or 3% off, more if soft. Our DFT code gives the force constants, or VASP the forces on displaced atoms, from which our own scripts take them. The scripts impose the crystal's symmetry and the acoustic sum rule, and find the modes."}, "notes": ["Our DFT code calculated the vibrations at Γ from displacements in r²SCAN+D4, for the relaxed crystal."], "structure": {"cell": {"a": 3.725, "c": 5.384}, "sites": [["Pt", "1a", 0, 0, 0], ["Se", "2d", "1/3", "2/3", 0.2417]], "relaxed_in": "r²SCAN+D4", "starting_structure": "a measured one from the Crystallography Open Database"}, "values": {"lowest_optical_vibration_at_Γ_in_cm⁻¹": 178, "highest_vibration_at_Γ_without_the_longitudinal_shift_in_cm⁻¹": 229}, "notes_on_the_results": {"notes": ["Optical vibrations at Γ in cm⁻¹, each with the element that has the largest share of its kinetic energy: 178 (×2, 100% Se), 207 (100% Se), 215 (×2, 55% Se), 229 (55% Se).", "Each element's frequency in cm⁻¹, if one of its atoms moved in every primitive cell, all in step, with the other atoms held, as a root mean square over sites and directions: Pt 147 and Se 176. That leaves out the forces between an atom and its own copies, the nearest 3.7 Å away, so an atom that moved alone could be far faster. The root mean square of all the frequencies at Γ, with the three acoustic ones as zero, is 167 cm⁻¹."]}, "run_times": {"this_calculation": ["Our DFT code, r²SCAN+D4 finite-difference Γ-point phonons with their ground state (3 atoms, 3,600 k-points): 25 s on 16 vCPUs (AMD EPYC)."]}}